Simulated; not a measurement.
{"formula": "Sr2BiFeO6", "space_group": "P2_1/c", "property": "lattice thermal conductivity", "of": {"temperature_K": 300}, "method": {"name": "the phonons' Boltzmann equation with three-phonon, four-phonon and isotope scattering but none by spins, and wave-like tunnelling between branches, on forces from r²SCAN+U", "program": "The DFT code, phono3py 4.13 and FourPhonon 1.3, with our own scripts for the force constants", "known_error": "In our test of r²SCAN near 300 K on 44 crystals that are bonded in three dimensions, it lay typically 13% above single crystals' measured values and 50% above polycrystals', and one in ten was off by a factor of 2. None of those was a metal or a magnet, or held hydrogen."}, "notes": ["The crystal is taken as perfectly ordered, and any mixing of its elements on one kind of site, as in a solid solution, would usually lower the conductivity, and greatly if their masses differ widely.", "The conductivity is a mean over directions, for the perfect lattice as it is at 0 K, whether or not that survives to this temperature.", "The force constants were fitted to the forces in 70 randomly displaced supercells, with Born charges found by perturbation theory with PBEsol+U, on the crystal as relaxed in that, with a U of 3.5 eV on Fe.", "The forces are those of the antiferromagnetic state that was calculated, at 0 K. Heat that the spins carry is left out, and so is their scattering of phonons. That scattering would lower the lattice's part, above all where the spins are disordered. In our test at 300 K, MnF₂, MnO and MnTe, and NiO and Fe₂O₃ with a U, came out at 0.7 to 1.4 times their measured conductivities, but Cr₂O₃ at 3.4 times.", "The strongest bonds set the cubic forces' share, which says little of a loosely held atom.", "The carriers' medians are weighted by the heat that each mode carries, and that of the free path needn't be the product of the other two. These medians follow whichever modes still carry the heat, so more scattering can raise them.", "Branches are counted from the lowest at each wavevector.", "The phonons' mesh has 405 wavevectors, and a listed mode's share of the heat is that of all its equivalent wavevectors together. The modes nearest Γ also stand for the longer waves that the mesh misses, so their shares, and those of the lowest frequencies, depend on the mesh.", "Tunnelling between branches is in the conductivity, and is left out of the shares of the heat and of the medians.", "An element's sites are numbered in the order in which the structure lists them.", "The heat capacity and the diffusivity too are the vibrations' alone.", "Wavevectors q are in the reciprocal axes of the conventional cell.", "The vibrations are calculated without spin–orbit coupling, which can shift them with such heavy atoms.", "The remaining notes are on the crystal's structure and ground state.", "In our tests on oxides, the gap in r²SCAN with a U missed measured ones by 0.5 eV on average, and was about as often too wide as too narrow.", "r²SCAN+U can choose the wrong magnetic order, or give one to a crystal that really has none."], "structure": {"cell": {"a": 5.726, "b": 5.735, "c": 9.886, "beta": 125.24}, "sites": [["Sr", "4e", 0.2567, 0.0287, 0.7507], ["Bi", "2a", 0, 0, 0], ["Fe", "2d", 0.5, 0, 0.5], ["O", "4e", 0.1898, 0.013, 0.2559], ["O", "4e", 0.2571, 0.7122, 0.0349], ["O", "4e", 0.3237, 0.2223, 0.0354]], "relaxed_in": "r²SCAN+U (U = 2.5 eV on Fe)", "starting_structure": "a calculated one from the Alexandria database"}, "values": {"conductivity_W_per_m_K": 3.0, "conductivity_by_axis_W_per_m_K": {"a": 3.0, "b": 2.9, "c": 3.1}, "principal_conductivities_W_per_m_K": [2.9, 3.0, 3.2], "isotopically_pure_conductivity_W_per_m_K": 3.0, "conductivity_in_100_nm_grains_W_per_m_K": 2.3, "conductivity_by_axis_within_one_100_nm_grain_W_per_m_K": {"a": 2.3, "b": 2.2, "c": 2.3}, "frequency_below_which_heat_is_carried_in_100_nm_grains_cm-1": {"50%": 64, "90%": 276}, "percent_of_heat_by_the_lowest_three_branches_in_100_nm_grains": 60, "lattice_thermal_diffusivity_mm2_per_s": 1.2, "isochoric_heat_capacity_MJ_per_m3_K": 2.62, "heat_carriers": {"median_free_path_nm": 27, "median_speed_km_per_s": 2.9, "median_lifetime_ps": 8.9, "percent_of_heat_capacity_that_carries_half_the_heat": 0.4}, "frequency_below_which_heat_is_carried_cm-1": {"50%": 56, "90%": 204}, "percent_of_heat_by_frequency_cm-1": {"0 to 50": 47, "50 to 100": 30, "100 to 150": 9, "150 to 200": 5, "200 to 250": 2, "250 to 300": 2, "300 to 350": 2, "over 350": 4}, "percent_of_heat_by_branch": {"1": 19, "2": 25, "3": 27, "4": 1, "5": 3, "6": 1, "7 to 60": 24}, "modes_that_carry_the_most_heat": [{"branch": 3, "at": "q = (1/9, 0, 0)", "equivalent_wavevectors": 2, "frequency_cm-1": 48, "speed_km_per_s": 5.8, "lifetime_ps": 22, "percent_of_heat": 4.3}, {"branch": 3, "at": "q = (1/9, 0, −1/5)", "equivalent_wavevectors": 2, "frequency_cm-1": 44, "speed_km_per_s": 5.7, "lifetime_ps": 24, "percent_of_heat": 4.3}, {"branch": 3, "at": "q = (0, 1/9, 0)", "equivalent_wavevectors": 2, "frequency_cm-1": 37, "speed_km_per_s": 5.5, "lifetime_ps": 30, "percent_of_heat": 4.3}, {"branch": 3, "at": "q = (0, 1/9, 1/5)", "equivalent_wavevectors": 4, "frequency_cm-1": 62, "speed_km_per_s": 5.5, "lifetime_ps": 11, "percent_of_heat": 3.1}, {"branch": 2, "at": "q = (0, 1/9, 0)", "equivalent_wavevectors": 2, "frequency_cm-1": 23, "speed_km_per_s": 3.5, "lifetime_ps": 49, "percent_of_heat": 2.9}, {"branch": 3, "at": "q = (1/9, 1/9, −1/5)", "equivalent_wavevectors": 4, "frequency_cm-1": 56, "speed_km_per_s": 5.3, "lifetime_ps": 10, "percent_of_heat": 2.7}, {"branch": 3, "at": "q = (1/9, 1/9, 0)", "equivalent_wavevectors": 4, "frequency_cm-1": 60, "speed_km_per_s": 5.5, "lifetime_ps": 8.9, "percent_of_heat": 2.5}, {"branch": 1, "at": "q = (0, 0, 1/5)", "equivalent_wavevectors": 2, "frequency_cm-1": 27, "speed_km_per_s": 3.2, "lifetime_ps": 38, "percent_of_heat": 2.3}], "heat_capacity_weighted_anharmonic_linewidth_percent_of_frequency": 3.5, "cubic_forces_at_classical_thermal_displacements_percent_of_harmonic": 17, "four_phonon_percent_of_heat_carrying_phonons_scattering": 9, "tunnelling_percent_of_conductivity": 16}, "ground_state": {"method": "r²SCAN+U", "program": "dft", "energy_above_hull_meV_per_atom": 0, "magnetic_order": "antiferromagnetic"}, "notes_on_the_results": {"notes": ["The direction of the lowest principal value lies along b.", "The conductivity would be 9% higher without four-phonon scattering, and unchanged in the relaxation-time approximation.", "Our own correction for the longest sound waves, which phono3py's mesh samples poorly, gives 15% of the conductivity.", "The grains' walls are taken to scatter every phonon. The conductivity in grains includes 0.48 W/(m K) of tunnelling, which was calculated again with the walls' scattering added to the modes' widths. The values by axis within one grain include tunnelling.", "Tunnelling isn't calculated again for the mean values without four-phonon scattering and with one isotope of each element, but is held at 0.48 W/(m K).", "By the fitted force constants, the lowest optical mode at Γ is 85 cm⁻¹, with 48% of its kinetic energy on Sr, 39% on Bi and 12% on O; and the lowest mode of the waves that double the cell, at q = (1/2, 0, 0), is 62 cm⁻¹, with 46% of its kinetic energy on Sr, 34% on Bi and 20% on O (11% on O1). A mode can be low because its atoms are heavy, so these shares needn't show which atom is held most loosely.", "A separate calculation of its harmonic spectrum, by frozen waves, found no imaginary mode at its own wavevectors."]}, "run_times": {"this_property": ["Drawing of randomly displaced supercells: 2 s on 4 vCPUs (AMD EPYC).", "r²SCAN+U single point, 74 runs (spin-polarised): from 14 s (60 atoms, 6 k-points) to 88 s (100 atoms, 12 k-points) on 16 vCPUs (AMD EPYC), summing to 45 min.", "PBEsol+U single point (20 atoms, 36 k-points, spin-polarised): 18 s on 4 vCPUs (AMD EPYC).", "PBEsol+U single point, 2 runs (20 atoms, spin-polarised): 20 s (150 k-points) and 30 s (192 k-points) on 16 vCPUs (AMD EPYC).", "PBEsol+U relaxation (20 atoms, 72 k-points, spin-polarised, 5 steps): 18 s on 16 vCPUs (AMD EPYC).", "PBEsol+U single point with band energies, 3 runs (20 atoms, 150 k-points, spin-polarised): from 22 s (bands at 15 k-points) to 45 s (bands at 260 k-points) on 16 vCPUs (AMD EPYC), summing to 90 s.", "PBEsol+U DFPT permittivity and Born charges with their ground state (20 atoms, 150 k-points, further k-points of its own for the field's response, spin-polarised): 4.2 min on 16 vCPUs (AMD EPYC).", "phono3py and FourPhonon, phonon Boltzmann transport with three-phonon scattering and randomly sampled four-phonon processes, after a fit of force constants to given forces (20 atoms, 405 three-phonon q-points): 6.4 min on 16 vCPUs (AMD EPYC).", "Together these used 15 vCPU-hours."]}}